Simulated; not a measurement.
{"formula": "KMgF3", "space_group": "Pm-3m", "property": "point defect", "of": {"defect": "Mg on K's site"}, "method": {"name": "r²SCAN supercell at one k-point, searched from several starting structures in PBEsol, corrected for its size, and set against HSE06's band edges", "program": "VASP 6.6.1, with our DFT code for the band edges and the permittivity, and pydefect 0.10.1 for the correction"}, "notes": ["Charges from +1 to −1 were calculated, in a supercell of 60 atoms whose images lie 9.8 Å apart. There, at one mean-value k-point, away from Γ, VASP relaxed ten defect structures with PBEsol, and then, with r²SCAN, the best at each charge that the defect held. A relaxation stops, often at its first step in the second functional, once it is predicted to gain under 4 meV more in the first or 8 meV in the second, and that gain is counted. One that runs out of steps may have up to 50 meV left. The size correction (after Kumagai and Oba) uses a static permittivity of 6.2.", "The remaining notes are on the crystal's structure and ground state.", "The gap of a halide in r²SCAN is typically 25 to 35% too narrow, by our tests."], "caution": "Some of these results are doubtful; see the notes after them.", "values": {"host_band_gap_eV": 9.61, "stable_charges": [1, 0, -1], "transition_levels": [{"charges": "+1/0", "above_valence_band_eV": 7.53, "below_conduction_band_eV": 2.08}, {"charges": "0/-1", "above_valence_band_eV": 8.36, "below_conduction_band_eV": 1.24}], "formation_energy_with_fermi_level_at_valence_band_top_eV": {"+1": -4.86, "0": 2.67, "-1": 11.03}, "formation_energy_with_fermi_level_in_mid_gap_eV": -0.05, "growth_for_these_energies": {"favours_the_defect": "most", "chemical_potentials_from_elements_at_0_K_eV": {"Mg": 0.0, "K": -0.63}, "in_equilibrium_with": ["elemental Mg", "solid MgF₂ from the Materials Project"]}, "opposite_growth": {"chemical_potentials_from_elements_at_0_K_eV": {"Mg": -9.81, "K": -4.81}, "in_equilibrium_with": ["F₂ gas at 1000 K and 1 bar", "solid K₃Mg₂F₇ (structure by analogy)"], "adds_to_formation_energy_eV": 5.63}, "unpaired_electrons": {"+1": 0, "0": 1, "-1": 0}, "capture_of_a_carrier": {"charge_before": 0, "captures": "hole", "zero_phonon_line_eV": 7.53, "relaxation_energy_eV": 1.89, "mean_phonon_energy_meV": 40, "huang_rhys_factor": 46.9, "classical_barrier_to_nonradiative_capture_eV": 4.2, "emission_peak_if_radiative_eV": 5.64, "emission_width_at_300_K_eV": 0.8}}, "structure": {"cell": {"a": 3.981}, "sites": [["K", "1a", 0, 0, 0], ["Mg", "1b", 0.5, 0.5, 0.5], ["F", "3c", 0, 0.5, 0.5]], "relaxed_in": "r²SCAN", "starting_structure": "a measured one from the Crystallography Open Database"}, "ground_state": {"method": "r²SCAN", "program": "our DFT code", "energy_above_hull_meV_per_atom": 0, "magnetic_order": "none"}, "notes_on_the_results": {"notes": ["Aligned by the mean electrostatic potential, HSE06's valence-band top lies 1.09 eV below r²SCAN's, and its conduction-band bottom 0.22 eV above r²SCAN's, whose gap is 8.30 eV with the supercell's settings. Unless it is said below, a deep level stays put while those edges move, so its depth changes by that edge's shift.", "At a charge of +1, it has 6 F at 2.02 to 3.01 Å, where K had 12 F at 2.81 Å (of which 6 F are now 3.02 to 3.67 Å away), and lies 0.9 Å off the site. At a charge of 0, with one unpaired electron and 52% of the atoms' spin on one Mg, it has 7 F at 2.10 to 2.95 Å, where K had 12 F at 2.81 Å (of which 5 F are now 3.26 to 3.54 Å away), and lies 0.6 Å off the site. At a charge of −1, it has 12 F at 2.93 to 2.96 Å and 8 Mg at 3.43 Å, where K had 12 F at 2.81 Å and 8 Mg at 3.45 Å.", "At a charge of 0 the defect can capture a hole from the valence-band top, which frees 7.53 eV. The atoms then move, by 3.5 amu^½ Å in mass-weighted distance, and give 1.89 eV to phonons, so the emission peaks at 5.64 eV. Of that relaxation, 0.75 eV is the correction for the cell's size, mostly for the ions' polarisation beyond it. The motion and its forces are only those within the cell. By the forces that set off that motion, the phonons' mean energy is 40 meV, and so the Huang–Rhys factor is 47. That makes the band 0.65 eV wide at half its height in the cold, and 0.80 eV at 300 K. The two states' parabolas cross 4.2 eV up, which is the classical barrier to capture without light. Any error in HSE06's gap passes into these energies. Stiff modes rule the phonons' mean energy, so the Huang–Rhys factor is a lower bound. The hole is taken from its band's edge, though by this method it first traps itself in this crystal, by 1.33 eV, which would lower the zero-phonon line by as much. In our tests in GaN, this method's emission peaks were 0.15 to 0.9 eV too low.", "F₂ is taken as no richer than at 1000 K and 1 bar, and all else is at 0 K. With the Fermi level less than 4.86 eV above the valence-band top its energy is below zero, so it would form until it had pushed the Fermi level back.", "Only the nearest neighbours are listed, so longer bonds may be left out. HSE06 often makes so wide a gap too narrow, by a few tenths of an eV or, in the widest, by over 2 eV, so levels may lie further from one edge or both than is given, and one just inside the true gap may be missed. The edges' error also passes into the formation energies of charged states, and of those with a shallow or localised carrier."], "on_the_method": {"known_error": "This sort of defect wasn't checked systematically, but donors' levels deeper than 0.1 eV were 0.4 eV from measured ones on average, and anion vacancies' 0.6 eV; formation energies were 0.5 eV off for Schottky and Frenkel pairs, nearly all in halides, and a like calculation of neutral oxygen vacancies was 0.8 eV off."}}, "run_times": {"this_property": ["Our DFT code, r²SCAN single point (5 atoms, 128 k-points): 5 s on 4 vCPUs (AMD EPYC).", "Our DFT code, HSE06 single point with band energies (5 atoms, 5×5×5 k-mesh, bands at 1 k-point): 14 s on 16 vCPUs (AMD EPYC).", "Our DFT code, r²SCAN single point with band energies (5 atoms, 250 k-points, bands at 4 k-points): 5 s on 4 vCPUs (AMD EPYC).", "Our DFT code, r²SCAN DFPT Γ-point phonons, permittivity and Born charges with their ground state (5 atoms, 128 k-points, further k-points of its own for the field's response): 13 s on 4 vCPUs (AMD EPYC).", "pydefect, finite-size charge corrections, 11 runs: 2 to 3 s each on 4 vCPUs (AMD EPYC), summing to 23 s.", "Its runs, timed or not, include those on the perfect crystal, and any on an element, but not those behind its hull of competing phases."]}}